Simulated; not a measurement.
{"formula": "Sr12Au6Sn", "space_group": "Im-3", "property": "relaxed structure and formation energy", "method": {"name": "r²SCAN", "program": "dft", "known_error": "On alloys and other crystals with few anions or none in our tests, it missed measured formation enthalpies by 0.05 eV per atom and volumes by 1.5% on average. Its competing phases and elements may have used any of our builds. Put on one zero, their energies agreed within 0.13 meV per atom in nine of ten, but about one magnetic run in fifty ended in another state."}, "notes": ["A learned potential took the relaxation's first steps, and DFT finished it. No distortion of lower symmetry was looked for, except any that an order of spins or orbitals brings, so the crystal may be unstable against one.", "The values with spin–orbit coupling rest on a further run, with no atom moved. All the others leave it out.", "The hull is built from a list of measured and predicted phases of these elements, in the same method. Most of those were relaxed by a learned potential and then loosely by DFT, which in a few left the potential's cell as it was.", "In our tests the cohesive energies of 22 transition metals missed by 0.4 eV per atom on average, and a compound carries its elements' errors in proportion.", "The states at the Fermi level are averaged over about 0.1 eV.", "The formation energy is relative to fcc Sr (ferromagnetic in r²SCAN, unlike the real metal; the moments lower that metal by about 8 meV per Sr atom), fcc Au and grey Sn.", "Our list of phases has no other structure of this formula, so none was compared.", "r²SCAN puts grey tin, the reference for Sn, about 0.1 eV per atom too far below white tin, the metal (against the real difference in Mehl et al., arXiv:2010.07168). So a metal's formation energy can be about 0.1 eV too high for each Sn atom, as our fit to measured intermetallics also finds, with a wide scatter. That changes its energy above the hull only where elemental Sn is a competing phase."], "structure": {"cell": {"a": 11.072}, "sites": [["Sr", "24g", 0, 0.1793, 0.3003], ["Au", "12e", 0.1269, 0, 0.5], ["Sn", "2a", 0, 0, 0]], "relaxed_in": "r²SCAN", "before_relaxation": {"source": "a calculated one from the Alexandria database", "space_group": "Im-3", "cell": {"a": 11.112}, "sites": [["Sr", "24g", 0, 0.1793, 0.2989], ["Au", "12e", 0.1282, 0, 0.5], ["Sn", "2a", 0, 0, 0]]}}, "values": {"formation_energy_eV_per_atom": -0.607, "energy_above_hull_meV_per_atom": 63, "cohesive_energy_eV_per_atom": 2.99, "band_gap_eV": 0.0, "states_at_fermi_level_per_eV_per_atom": 0.74, "unenhanced_sommerfeld_coefficient_mJ_per_K2_per_mol_of_atoms": 1.74, "density_g_per_cm3": 5.76, "volume_Å3_per_atom": 35.72, "magnetic_order": "none", "formation_energy_with_spin_orbit_eV_per_atom": -0.608, "band_gap_with_spin_orbit_eV": 0.0, "states_at_fermi_level_with_spin_orbit_per_eV_per_atom": 0.76, "dimensions_of_bonding": 3, "is_polar": false, "nearest_neighbours_Å": {"Au–Au": 2.81, "Sr–Au": 3.08, "Sr–Sn": 3.87}, "neighbours": {"Sr": "3 Au (1 at 3.08 and 2 at 3.29 Å), 1 Sn at 3.87 Å and 1 Sr at 3.97 Å", "Au": "1 Au at 2.81 Å and 6 Sr (2 at 3.08 and 4 at 3.29 Å)", "Sn": "12 Sr at 3.87 Å [icosahedron]"}, "lowest_mixture_of_other_formulas": [{"formula": "Sr3Au2", "space_group": "R-3", "share_of_atoms": 0.526, "formation_energy_eV_per_atom": -0.693, "structure_is_from": "the Materials Project"}, {"formula": "Sr2Au", "space_group": "Pbca", "share_of_atoms": 0.316, "formation_energy_eV_per_atom": -0.59, "structure_is_by_analogy": true}, {"formula": "Sr2Sn", "space_group": "Pnma", "share_of_atoms": 0.158, "formation_energy_eV_per_atom": -0.753, "structure_is_from": "the Materials Project"}], "energy_above_that_mixture_meV_per_atom": 63}, "notes_on_the_results": {"notes": ["No lower state came from starting with parallel spins. The first, coarse run had moments, which died in the relaxation."]}, "run_times": {"relaxation_and_ground_state": ["The learned potential PET-MAD, first guess at the structure, which DFT may not use (19 atoms): 10 s on 4 vCPUs (AMD EPYC).", "r²SCAN single point, 2 runs (19 atoms): 26 s (4×4×4 k-mesh, light settings) and 98 s (3×3×3 k-mesh, spin-polarised) on 4 vCPUs (Intel Xeon).", "r²SCAN single point, 2 runs (19 atoms, 4×4×4 k-mesh, spin-polarised, light settings): 12 to 17 s each on 16 vCPUs (Intel Xeon).", "r²SCAN relaxation, 2 runs (19 atoms): 35 s (6×6×6 k-mesh, 2 steps) and 74 s (4×4×4 k-mesh, spin-polarised, 5 steps) on 16 vCPUs (Intel Xeon).", "r²SCAN single point with band energies (19 atoms, 4×4×4 k-mesh, bands at 38 k-points): 23 s on 16 vCPUs (Intel Xeon).", "r²SCAN single point with density of states (19 atoms, 3×3×3 k-mesh, 6×6×6 k-mesh for the density of states): 14 s on 16 vCPUs (Intel Xeon).", "r²SCAN+SOC single point with density of states (19 atoms, 3×3×3 k-mesh, 6×6×6 k-mesh for the density of states): 54 s on 16 vCPUs (Intel Xeon).", "Together these used 70 vCPU-minutes."]}}